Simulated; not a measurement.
{"formula": "Sc4CoPd2", "space_group": "R-3m", "property": "magnetocrystalline anisotropy and orbital moments", "method": {"name": "r²SCAN with spin–orbit coupling, in the projected form, by second variation, summed by tetrahedra", "program": "dft", "known_error": "On 20 ferromagnetic metals in our tests, given their measured structures and orders, it had the measured easy direction for 16 and the anisotropy constant within a factor of two for 10, but another order can reverse its sign. r²SCAN has no unique form for spins that can tilt. On 60 random magnets with small cells, in the DFT code but with smearing, older PAW data and coarser k-meshes, the spin–orbit part in its multicollinear form, which we trust less, differed from the projected form's by a median of 21%, and had the other sign for 6. In the projected form, second variation came within 10% of self-consistent runs for 56 of the 58 of those that had both."}, "notes": ["The anisotropy is for 0 K, and includes the dipolar energy. We haven't tested the orbital moments against measurements.", "An element's sites are numbered as they come in the structure.", "The remaining notes are on the crystal's structure and ground state.", "r²SCAN puts the magnetic metals Cr, Fe and Co too low in energy beside many of their compounds, so one that has been made can seem unstable, most of all where that element is among its competing phases.", "A non-collinear magnetic order, of which none was calculated, may be lower.", "r²SCAN can give a metal moments that are too large, or that the real one lacks, and can choose the wrong order."], "values": {"anisotropy_constant_MJ_per_m3": 0.076, "anisotropy_energy_meV_per_magnetic_atom": 0.064, "easy_axis": "[0.50 1 0.27]", "hard_axis": "[0.50 1 −0.12]", "direction_is_clear_of_the_k_point_error": true, "orbital_moments_μB": {"spins along [0.50 1 0.27]": {"Sc2": -0.002, "Co": 0.048}, "spins along a": {"Sc2": 0.001, "Co": 0.048}}}, "structure": {"cell": {"a": 4.555, "c": 22.385}, "sites": [["Sc", "6c", 0, 0, 0.1235], ["Sc", "6c", 0, 0, 0.3745], ["Co", "3a", 0, 0, 0], ["Pd", "6c", 0, 0, 0.2519]], "relaxed_in": "r²SCAN", "starting_structure": "a guess, made by putting other elements into a known structure and scaling its cell"}, "ground_state": {"method": "r²SCAN", "program": "dft", "energy_above_hull_meV_per_atom": 91, "magnetic_order": "antiferromagnetic"}, "notes_on_the_results": {"notes": ["In the calculated order, spins are opposed in 2/3 of the Co–Co pairs at 4.55 Å. The real crystal's pattern can be another.", "Spin–orbit coupling is added to the collinear state by second variation. In r²SCAN the spin moments within atomic spheres are Co ±1.25 μB.", "The easiest direction is [0.50 1 0.27]. Spins along a cost 0.064 meV per magnetic atom more, and along [0.50 1 −0.12], the hardest, 0.415. The barrier between the first two is K = 0.076 MJ/m³, to within about 0.016 from the k-points and how they are summed. The order has less symmetry than the crystal, and this is for the domain whose spins are reversed by the shortest step along [110] and kept by that along a.", "In meV per magnetic atom, the energy along a less that along [0.50 1 0.27] is made of +0.060 from spin–orbit coupling in second variation with smearing, +0.005 from removing the smearing and −0.001 from the dipolar fields between the atoms (without a sample's shape). Half the change in each element's spin–orbit energy is Sc −0.003, Co +0.019, Pd +0.042. That splits what two elements cause together equally between them, and would add up to the first part if second order were exact.", "Orbital moments are means over a site's atoms, projected on orthogonalised (Löwdin) atomic orbitals, in second variation, and positive where parallel to the atom's spin.", "The dipolar part is summed over the spin density of the run without spin–orbit coupling. It leaves out each atom's field on itself, taking an atom to be all the points that lie nearest to it.", "In its projected form, r²SCAN sees the spin density only along the direction that is being tested, so a tilt of the spins away from that direction has no exchange field.", "The finest k-mesh has 1,024 points. The directions' energies are summed on it by tetrahedra, which have no smearing but converge more slowly with the k-mesh. The density, the spin and orbital moments and the elements' shares have a Gaussian smearing of 0.1 eV. The PAW data and the cutoff, of 561 eV, are the defaults of the DFT code."]}, "run_times": {"this_property": ["r²SCAN single point (14 atoms, 128 k-points, spin-polarised): 56 s on 8 vCPUs (Intel Xeon).", "NumPy and SciPy, dipolar sum over the spin density: 8 s on 8 vCPUs (Intel Xeon).", "r²SCAN single point with force-theorem magnetic anisotropy, continued from the converged state (14 atoms, 128 k-points, 1,024-point k-mesh for the non-self-consistent bands, spin-polarised): 13 min on 8 vCPUs (Intel Xeon).", "Together these used 1.9 vCPU-hours."]}}